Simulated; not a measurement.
{"formula": "CaRh3GaGe", "space_group": "P-6m2", "property": "Bader charges", "method": {"name": "r²SCAN, with Bader's analysis of the density", "program": "our DFT code", "known_error": "In our tests on over 100 crystals, our DFT code's and VASP's mean charges of an element differed by 0.01 e in the median, and by about 0.3 e at most, in perchlorates, where our DFT code's match a calculation with all the electrons."}, "notes": ["A Bader charge is not an oxidation state: in a salt it's usually smaller, and in an alloy it also counts how the atoms share the space.", "Our own script averages the atoms' charges, and gives any maximum of the density on a bond between two like atoms of a non-metal or metalloid to those atoms.", "Electrons between the atoms, as in an electride, count as an atom's unless the density has a maximum there."], "structure": {"cell": {"a": 5.653, "c": 3.705}, "sites": [["Ca", "1a", 0, 0, 0], ["Rh", "3k", 0.5009, 0.4991, 0.5], ["Ga", "1c", "1/3", "2/3", 0], ["Ge", "1e", "2/3", "1/3", 0]], "relaxed_in": "r²SCAN", "starting_structure": "a calculated one from the Open Quantum Materials Database"}, "values": {"mean_charges_e": {"Ca": 1.45, "Rh": -0.68, "Ga": 0.36, "Ge": 0.23}, "mean_basin_volumes_Å3": {"Ca": 13.9, "Rh": 20.2, "Ga": 13.3, "Ge": 14.7}}, "ground_state": {"method": "r²SCAN", "program": "our DFT code", "energy_above_hull_meV_per_atom": 4, "magnetic_order": "none"}, "run_times": {"this_property": ["Our DFT code, r²SCAN single point with Bader charges (6 atoms, 1,053 k-points): 25 s on 4 vCPUs (AMD EPYC)."]}}